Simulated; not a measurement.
{"series": "Ions by the loss of NMe2 from TiClₙ(NMe2), in the gas", "what_changes": "the number of Cl ligands, n", "about": "These values are gathered from the members' own records, and the series may have further members that aren't given here. A pair of members is compared in the methods that have both. The methods disagree on it if two put it in opposite orders, each by more than any stated margin, and it's otherwise too close to tell if one is within that margin. Signs are counted likewise. A percentage is null where the mean size is within the margin. Agreement between methods doesn't show that they're right.", "quantities": [{"quantity": "the threshold at 0 K of dissociative attachment, with the electron on what is lost, in eV", "methods_and_checks": ["A threshold is the least energy that an electron has to bring for the parts at rest, with no barrier or resonance calculated, and a negative one means that the step gives out energy. Single points in PySCF, in a triple-zeta basis with diffuse functions (quadruple zeta for CCSD(T)), on ωB97X-D3(BJ) structures, with a shared spin–orbit shift and, unless the value is vertical, zero-point energy. A member may never have been made. Each ion has the lowest form that any start reached. Other isomers weren't searched for, and may lie lower. Thresholds of attachment aren't checked against measurements."], "members": [{"member": "e⁻ + Ti(NMe2) → Ti + NMe2⁻", "note": "The methods disagree on the spin of Ti: the quintet is lower in r²SCAN-D4, by up to 0.37 eV. The relaxed Ti is taken as the triplet in every method. The doublet of Ti(NMe2) lies too close to its quartet to be sure of its spin.", "ωB97M-V": 2.22, "PBE0-D3(BJ)": 2.7, "r²SCAN-D4": 3.07, "B2GP-PLYP-D3(BJ)": 2.28, "CCSD(T)": 2.31}, {"member": "e⁻ + TiCl(NMe2) → TiCl + NMe2⁻", "ωB97M-V": 3.03, "PBE0-D3(BJ)": 3.07, "r²SCAN-D4": 3.1, "B2GP-PLYP-D3(BJ)": 3.17, "CCSD(T)": 3.32}, {"member": "e⁻ + TiCl2(NMe2) → TiCl2 + NMe2⁻", "ωB97M-V": 2.88, "PBE0-D3(BJ)": 2.99, "r²SCAN-D4": 3.1, "B2GP-PLYP-D3(BJ)": 3.07, "CCSD(T)": 3.2}, {"member": "e⁻ + TiCl3(NMe2) → TiCl3 + NMe2⁻", "note": "ωB97M-V is 0.49 eV from CCSD(T) for this value, so the main value is unsure.", "ωB97M-V": 2.43, "PBE0-D3(BJ)": 2.59, "r²SCAN-D4": 2.78, "B2GP-PLYP-D3(BJ)": 2.92, "CCSD(T)": 2.92}], "agreement": {"margin": 0.05, "all methods": {"on_each_member's_sign": {"agree": 4, "disagree": 0}, "on_each_pair's_order": {"agree": 2, "disagree": 1, "too_close_to_tell": 3}}, "PBE0-D3(BJ) against ωB97M-V": {"on_each_member's_sign": {"agree": 4, "disagree": 0}, "on_each_pair's_order": {"agree": 5, "disagree": 1}, "mean_difference": 0.198, "mean_absolute_difference_as_percent_of_the_mean_size": 7.5, "mean_absolute_difference_in_changes_between_members_as_percent_of_their_mean_size": 47.6}, "r²SCAN-D4 against ωB97M-V": {"on_each_member's_sign": {"agree": 4, "disagree": 0}, "on_each_pair's_order": {"agree": 2, "disagree": 1, "too_close_to_tell": 3}, "mean_difference": 0.372, "mean_absolute_difference_as_percent_of_the_mean_size": 14.1, "mean_absolute_difference_in_changes_between_members_as_percent_of_their_mean_size": 85.8}, "B2GP-PLYP-D3(BJ) against ωB97M-V": {"on_each_member's_sign": {"agree": 4, "disagree": 0}, "on_each_pair's_order": {"agree": 6, "disagree": 0}, "mean_difference": 0.22, "mean_absolute_difference_as_percent_of_the_mean_size": 8.3, "mean_absolute_difference_in_changes_between_members_as_percent_of_their_mean_size": 46.5}, "CCSD(T) against ωB97M-V": {"on_each_member's_sign": {"agree": 4, "disagree": 0}, "on_each_pair's_order": {"agree": 6, "disagree": 0}, "mean_difference": 0.297, "mean_absolute_difference_as_percent_of_the_mean_size": 11.3, "mean_absolute_difference_in_changes_between_members_as_percent_of_their_mean_size": 42.7}}}, {"quantity": "the threshold at 0 K of dissociative ionisation, in eV", "methods_and_checks": ["A threshold is the least energy that an electron has to bring for the parts at rest, with no barrier or resonance calculated, and a negative one means that the step gives out energy. Single points in PySCF, in a triple-zeta basis with diffuse functions (quadruple zeta for CCSD(T)), on ωB97X-D3(BJ) structures, with a shared spin–orbit shift and, unless the value is vertical, zero-point energy. A member may never have been made. Each ion has the lowest form that any start reached. Other isomers weren't searched for, and may lie lower. The check that follows covers only the members that are marked as within it. On 16 measured thresholds of dissociative ionisation (of halomethanes, three hydrides and three carbonyls), ωB97M-V is off by a mean of 0.25 eV (2.1%), which passes the limit of 3% that was set beforehand, as do its trends."], "members": [{"member": "e⁻ + Ti(NMe2) → Ti⁺ + NMe2 + 2 e⁻", "note": "ωB97M-V is 0.62 eV from CCSD(T) for this value, so the main value is unsure. The doublet of Ti(NMe2) lies too close to its quartet to be sure of its spin.", "ωB97M-V": 9.28, "PBE0-D3(BJ)": 9.52, "r²SCAN-D4": 9.59, "B2GP-PLYP-D3(BJ)": 9.56, "CCSD(T)": 9.9}, {"member": "e⁻ + TiCl(NMe2) → TiCl⁺ + NMe2 + 2 e⁻", "note": "ωB97M-V is 0.42 eV from CCSD(T) for this value, so the main value is unsure.", "ωB97M-V": 10.41, "PBE0-D3(BJ)": 10.53, "r²SCAN-D4": 10.68, "B2GP-PLYP-D3(BJ)": 10.6, "CCSD(T)": 10.83}, {"member": "e⁻ + TiCl3(NMe2) → TiCl3⁺ + NMe2 + 2 e⁻", "ωB97M-V": 12.07, "PBE0-D3(BJ)": 11.97, "r²SCAN-D4": 11.85, "B2GP-PLYP-D3(BJ)": 12.15, "CCSD(T)": 12.28}], "agreement": {"margin": 0.05, "all methods": {"on_each_member's_sign": {"agree": 3, "disagree": 0}, "on_each_pair's_order": {"agree": 3, "disagree": 0}}, "PBE0-D3(BJ) against ωB97M-V": {"on_each_member's_sign": {"agree": 3, "disagree": 0}, "on_each_pair's_order": {"agree": 3, "disagree": 0}, "mean_difference": 0.0867, "mean_absolute_difference_as_percent_of_the_mean_size": 1.4, "mean_absolute_difference_in_changes_between_members_as_percent_of_their_mean_size": 12.2}, "r²SCAN-D4 against ωB97M-V": {"on_each_member's_sign": {"agree": 3, "disagree": 0}, "on_each_pair's_order": {"agree": 3, "disagree": 0}, "mean_difference": 0.12, "mean_absolute_difference_as_percent_of_the_mean_size": 2.5, "mean_absolute_difference_in_changes_between_members_as_percent_of_their_mean_size": 19.0}, "B2GP-PLYP-D3(BJ) against ωB97M-V": {"on_each_member's_sign": {"agree": 3, "disagree": 0}, "on_each_pair's_order": {"agree": 3, "disagree": 0}, "mean_difference": 0.183, "mean_absolute_difference_as_percent_of_the_mean_size": 1.7, "mean_absolute_difference_in_changes_between_members_as_percent_of_their_mean_size": 7.2}, "CCSD(T) against ωB97M-V": {"on_each_member's_sign": {"agree": 3, "disagree": 0}, "on_each_pair's_order": {"agree": 3, "disagree": 0}, "mean_difference": 0.417, "mean_absolute_difference_as_percent_of_the_mean_size": 3.9, "mean_absolute_difference_in_changes_between_members_as_percent_of_their_mean_size": 14.7}}}, {"quantity": "the threshold at 0 K of dissociative attachment, with the electron on what remains, in eV", "methods_and_checks": ["A threshold is the least energy that an electron has to bring for the parts at rest, with no barrier or resonance calculated, and a negative one means that the step gives out energy. Single points in PySCF, in a triple-zeta basis with diffuse functions (quadruple zeta for CCSD(T)), on ωB97X-D3(BJ) structures, with a shared spin–orbit shift and, unless the value is vertical, zero-point energy. A member may never have been made. Each ion has the lowest form that any start reached. Other isomers weren't searched for, and may lie lower. Thresholds of attachment aren't checked against measurements."], "members": [{"member": "e⁻ + Ti(NMe2) → Ti⁻ + NMe2", "note": "The doublet of Ti(NMe2) lies too close to its quartet to be sure of its spin.", "ωB97M-V": 2.63, "PBE0-D3(BJ)": 2.71, "r²SCAN-D4": 2.64, "B2GP-PLYP-D3(BJ)": 2.86, "CCSD(T)": 2.92}, {"member": "e⁻ + TiCl(NMe2) → TiCl⁻ + NMe2", "ωB97M-V": 2.33, "PBE0-D3(BJ)": 2.49, "r²SCAN-D4": 2.62, "B2GP-PLYP-D3(BJ)": 2.5, "CCSD(T)": 2.54}, {"member": "e⁻ + TiCl3(NMe2) → TiCl3⁻ + NMe2", "note": "ωB97M-V is 0.76 eV from CCSD(T) for this value, so the main value is unsure. CCSD(T) is unsure, since its triples move it by 0.99 eV for this value.", "ωB97M-V": 0.71, "PBE0-D3(BJ)": 0.96, "r²SCAN-D4": 1.34, "B2GP-PLYP-D3(BJ)": 1.39, "CCSD(T)": 1.47}], "agreement": {"margin": 0.05, "all methods": {"on_each_member's_sign": {"agree": 3, "disagree": 0}, "on_each_pair's_order": {"agree": 2, "disagree": 0, "too_close_to_tell": 1}}, "PBE0-D3(BJ) against ωB97M-V": {"on_each_member's_sign": {"agree": 3, "disagree": 0}, "on_each_pair's_order": {"agree": 3, "disagree": 0}, "mean_difference": 0.163, "mean_absolute_difference_as_percent_of_the_mean_size": 8.6, "mean_absolute_difference_in_changes_between_members_as_percent_of_their_mean_size": 8.9}, "r²SCAN-D4 against ωB97M-V": {"on_each_member's_sign": {"agree": 3, "disagree": 0}, "on_each_pair's_order": {"agree": 2, "disagree": 0, "too_close_to_tell": 1}, "mean_difference": 0.31, "mean_absolute_difference_as_percent_of_the_mean_size": 16.4, "mean_absolute_difference_in_changes_between_members_as_percent_of_their_mean_size": 32.3}, "B2GP-PLYP-D3(BJ) against ωB97M-V": {"on_each_member's_sign": {"agree": 3, "disagree": 0}, "on_each_pair's_order": {"agree": 3, "disagree": 0}, "mean_difference": 0.36, "mean_absolute_difference_as_percent_of_the_mean_size": 19.0, "mean_absolute_difference_in_changes_between_members_as_percent_of_their_mean_size": 26.6}, "CCSD(T) against ωB97M-V": {"on_each_member's_sign": {"agree": 3, "disagree": 0}, "on_each_pair's_order": {"agree": 3, "disagree": 0}, "mean_difference": 0.42, "mean_absolute_difference_as_percent_of_the_mean_size": 22.2, "mean_absolute_difference_in_changes_between_members_as_percent_of_their_mean_size": 28.6}}}]}